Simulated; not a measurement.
{"formula": "BaMg2IrAl", "space_group": "P4/mmm", "property": "Mössbauer parameters", "of": {"nucleus": "193Ir"}, "method": {"name": "r²SCAN", "program": "our DFT code", "known_error": "In our tests its isomer shifts missed 7 measured ones by 0.12 mm/s on average, of a range of 2.5, but none was in an alloy."}, "notes": ["The parameters are for atoms at rest. They are calculated with harder PAW data than usual. Velocities are for the γ ray of 73 keV. The splitting has the sign of eQVzz, for the ground level's tabulated quadrupole moment Q of +751 mb (Stone, IAEA, INDC(NDS)-0833, 2021).", "The hyperfine field rests on the calculated magnetic order, leaves out its orbital and dipolar parts, which can be as large, and isn't given as a value. It has hardly been tested at this nucleus, and may be several times off.", "The isomer shift is against Ir metal, from the density at the nucleus by a straight line that is fitted to the measured shifts of 7 sites. So few sites make the known error itself unsure, and five of them are complex ions, which we calculated in salts of our own choice. We have compared this nucleus's splitting with measurement in only one oxide, where they agreed.", "Spin–orbit coupling is left out, which can move the gradients at and beside Ir. In our tests it moved some heavy elements' by next to nothing, and Bi's in Bi₂Se₃ by over half.", "The gradients are those of the magnetic state, whose order, uneven filling of the orbitals or slight distortion can give a site a gradient or an asymmetry that the structure's symmetry forbids.", "In our repeats, our DFT code's and VASP's largest splittings of this nucleus differed by over a quarter in 8 of 34 crystals."], "caution": "The crystal's structure or ground state is in some doubt; see the notes after the results.", "values": {"sites": {"Ir": {"isomer_shift_mm_per_s": 0.69, "contact_hyperfine_field_T": null}}}, "structure": {"cell": {"a": 5.111, "c": 4.835}, "sites": [["Ba", "1a", 0, 0, 0], ["Mg", "2e", 0, 0.5, 0.5], ["Ir", "1d", 0.5, 0.5, 0.5], ["Al", "1c", 0.5, 0.5, 0]], "relaxed_in": "r²SCAN", "starting_structure": "a calculated one from the Alexandria database"}, "ground_state": {"method": "r²SCAN", "program": "our DFT code", "energy_above_hull_meV_per_atom": 28, "magnetic_order": "ferromagnetic", "kind_of_order_is_decided_in_this_method": false}, "notes_on_the_results": {"notes": ["At Ir, a coarser mesh of k-points changes the quadrupole splitting by 0.08 mm/s.", "At Ir the calculation gives a contact hyperfine field of −0.8 T, counted as positive along the crystal's net spin moment.", "By Löwdin's projections, Ir's d orbitals hold 8.52 electrons, and dxy + dx²−y² − (dxz + dyz)/2 − dz² is +0.25, with z along the axis of Vzz. These counts move charge from anions to cations, so they compare only between sites with like neighbours, and to about 0.03 electron. A positive imbalance makes Vzz more positive, but uneven p orbitals, which aren't counted, often outweigh it.", "The remaining notes are on the crystal's structure and ground state.", "The magnetic order is undecided, since a rougher run with opposed spins, which are slight within the atomic spheres, ended near or below parallel spins and wasn't followed up. DFT often gives a metal weak moments that the real one lacks, so this one's may not be real."]}, "run_times": {"this_property": ["Our DFT code, r²SCAN single point with electric field gradients (5 atoms, 3,168 k-points, spin-polarised, 800 eV cutoff): 65 s on 16 vCPUs (AMD EPYC).", "Our DFT code, r²SCAN single point with electric field gradients (5 atoms, 1,458 k-points, spin-polarised, 800 eV cutoff): 2.1 min on 4 vCPUs (AMD EPYC).", "Our DFT code, r²SCAN single point (5 atoms, 686 k-points, spin-polarised): 37 s on 4 vCPUs (AMD EPYC).", "Together these used 28 vCPU-minutes."]}}